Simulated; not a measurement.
{"formula": "NaAlB14", "space_group": "Imma", "property": "band gap", "method": {"name": "HSE06, without phonons or spin–orbit coupling, but for the values that name the coupling", "program": "dft", "known_error": "In our tests on 150 semiconductors to which it gave 1 to 4 eV, HSE06 missed the measured gap by 0.3 eV on average, and was up to about 1 eV too narrow in ionic ones."}, "notes": ["HSE06's band edges were sought on its k-mesh, at points where the ground state's bands lie at or near their edges, and where its own levels pointed to a narrower gap. So a place that symmetry doesn't fix is usually taken from those bands, and is only rough.", "Coordinates of k are in the reciprocal axes of the conventional cell."], "values": {"band_gap_eV": 2.28, "gap_type": "indirect", "valence_top_at": "zone-boundary point k = (0, 1, 0)", "conduction_bottom_at": "near k = (0.28, 0, 0)", "least_direct_gap_eV": 2.8, "least_direct_gap_at": "near k = (0.26, 0, 0)", "band_gap_with_spin_orbit_eV": 2.28}, "structure": {"cell": {"a": 5.834, "b": 10.424, "c": 8.21}, "sites": [["Na", "4e", 0, 0.25, 0.6524], ["Al", "4c", 0.25, 0.25, 0.25], ["B", "8h", 0, 0.0857, 0.1673], ["B", "8h", 0, 0.1477, 0.3754], ["B", "8h", 0, 0.166, 0.9674], ["B", "16j", 0.1601, 0.06, 0.837], ["B", "16j", 0.2496, 0.0793, 0.0441]], "relaxed_in": "r²SCAN", "starting_structure": "a calculated one from the Materials Project"}, "ground_state": {"method": "r²SCAN", "program": "dft", "energy_above_hull_meV_per_atom": 0, "band_gap_eV": 1.78, "magnetic_order": "none"}, "notes_on_the_results": {"notes": ["Spin–orbit coupling doesn't change the gap in r²SCAN on this structure, and so is taken not to change HSE06's."]}, "run_times": {"this_property": ["HSE06 single point with band energies (32 atoms, 45 k-points, bands at 5 k-points): 13 s on 16 vCPUs (AMD EPYC).", "r²SCAN+SOC single point with band energies (32 atoms, 45 k-points, with a search for the band edges over many further k-points): 12 s on 16 vCPUs (AMD EPYC).", "Together these used 6.7 vCPU-minutes.", "Of these, the runs added for a study of the band edges with spin–orbit coupling (methods run: r²SCAN+SOC) used 3.2 vCPU-minutes.", "A calculation may also rest on runs that weren't added for it."]}}